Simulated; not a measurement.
{"formula": "Sc2O2S", "space_group": "P6_3/mmc", "property": "Bader charges", "method": {"name": "r²SCAN, with Bader's analysis of the density", "program": "our DFT code", "known_error": "In our tests on over 100 crystals, our DFT code's and VASP's mean charges of an element differed by 0.01 e in the median, and by about 0.3 e at most, in perchlorates, where our DFT code's match a calculation with all the electrons."}, "notes": ["A Bader charge is not an oxidation state: in a salt it's usually smaller, and in an alloy it also counts how the atoms share the space.", "Our own script averages the atoms' charges, and gives any maximum of the density on a bond between two like atoms of a non-metal or metalloid to those atoms.", "The remaining notes are on the crystal's structure and ground state.", "The gap in r²SCAN is typically 20 to 30% too narrow, by our tests."], "structure": {"cell": {"a": 3.528, "c": 12.544}, "sites": [["Sc", "4f", "1/3", "2/3", 0.1066], ["O", "4f", "1/3", "2/3", 0.5652], ["S", "2b", 0, 0, 0.25]], "relaxed_in": "r²SCAN", "starting_structure": "a measured one from the Crystallography Open Database"}, "values": {"mean_charges_e": {"Sc": 2.03, "O": -1.36, "S": -1.33}, "mean_basin_volumes_Å3": {"Sc": 8.9, "O": 12.9, "S": 23.9}}, "ground_state": {"method": "r²SCAN", "program": "our DFT code", "energy_above_hull_meV_per_atom": 0, "magnetic_order": "none"}, "run_times": {"this_property": ["Our DFT code, r²SCAN single point with Bader charges (10 atoms, 363 k-points): 5 s on 4 vCPUs (AMD EPYC)."]}}